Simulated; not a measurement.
{"material": "amorphous SiO₂/largely crystalline HfO₂ with an oxide layer of 75% Tb and 25% Mg", "family": "dipole layers between amorphous silica and largely crystalline hafnia", "design": {"dopant": "Tb", "codopant": "Mg", "share": 25}, "added_cations_1e14_per_cm2": {"Mg": 1.81, "Tb": 5.44}, "method": "Learned potentials made this structure. NEP89 quenched the two films, and PET-MAD relaxed them, and then, with every mass set to 25 u, melted the middle of the stack at 5000 K, held it at 3200 K for 4.5 ps, cooled it to 1400 K in 9 ps and then to 100 K, and relaxed it. r²SCAN in our DFT code at 500 eV (PAW, Γ point, dipole correction) then relaxed it for up to 12 steps, towards 0.12 eV/Å. Atoms tagged 0 stayed where the potentials put them, and those tagged 2 moved as one body. The undoped stacks' and crystalline oxides' values were calculated beforehand in our DFT code, with the same PAW files. A threshold shift is the vacuum step of a blank, which is the same stack with a layer of HfO₂, less this stack's. The learned potential is poor for open 4f shells, so it melted Y in place of Tb, and only the DFT relaxation tells the two apart. There Tb is trivalent, with its 4f electrons held in the core, so their levels are left out of the gap.", "check_against_measurements": "This method missed its check: for six elements, differences between mean shifts were 0.32 V off, where 0.25 was allowed and predicting no change gives 0.44. That supports a large change's direction, and not its size. The other quantities are unchecked. No measured shift was compared for Tb.", "limits": "There is no silicon channel, gate metal or fixed charge, and the layer was put at the interface by hand. The potentials have no explicit long-range electrostatics. PET-MAD's energies favour large dipoles more than r²SCAN's do, so it probably exaggerates differences between layers. The slab's free faces can set its gap. The melt's height is fixed by an assumed volume for each oxide, which the added thickness mostly repeats.", "note": "This is one small glass. Its step scatters from glass to glass by 0.6 to 1.2 V, depending on the layer, so only the mean of many is a prediction. A state's shares are as our DFT code divides it among the atoms, and another division would give other shares.", "caution": "Some of these results are doubtful; see the notes after them.", "zero_of_the_shifts": "The blank only adds HfO₂ to HfO₂, which should shift nothing, yet its vacuum step lies 0.26 ± 0.05 V from that of the stack with no layer, for an unknown cause. So the zero of these shifts is unsure by about that much, and those from the blank were mostly more negative than the measured ones.", "threshold_shift_of_all_cells_V": {"mean": -0.389, "standard_error": 0.071, "cells": 128, "mean_from_the_stack_with_no_layer": -0.124}, "r2SCAN": {"vacuum_step_hafnia_less_silica_eV": 0.295, "slab_gap_eV": 3.819, "highest_filled_state_shares": {"Si": 0.0, "O": 0.96, "Hf": 0.04, "Tb": 0.0, "Mg": 0.0}, "lowest_empty_state_shares": {"Si": 0.29, "O": 0.67, "Hf": 0.01, "Tb": 0.01, "Mg": 0.02}, "threshold_shift_V": -1.922, "largest_force_left_eV_per_angstrom": 0.07, "dopants": {"Mg": {"effective_coordination_number": 3.73, "oxygen_bond_angstrom": 2.0, "share_of_its_oxygens_on_Si": 0.88, "share_of_its_oxygens_on_Hf": 0.12}, "Tb": {"effective_coordination_number": 5.66, "oxygen_bond_angstrom": 2.297, "share_of_its_oxygens_on_Si": 0.45, "share_of_its_oxygens_on_Hf": 0.59}}, "Si_O_Si_bridges": 42, "oxygens_on_one_Si": 12, "O_O_bonds": 0}, "structure_from_the_learned_potentials": {"cell_angstrom": [10.5, 10.5, 29.0], "elements": "Si Si O O Si O O Si O Si Si Si O O O O Si Si O O O O Si O O O O O Si O Si O O O O O Si O Si O Si O O O O O O O O O Si O Si Si Si Si O Si O O O O O Si Si O O O O O O Si O O O O O O Hf O O O O O Hf O O Hf O Hf O O Hf O O O Hf Hf O Hf Hf O O Hf O O O O Hf Hf O Hf Hf Hf O O O O Hf O O O O O O O Hf O Hf Hf O O Hf O O O O Hf Hf Hf O Hf O O Tb O O Mg O O O O O Tb Tb O O Tb Mg O O Tb Tb", "tags": "1001111011100101110100101010010110101001110001111110100011100001001110101122122121122222211111211212222112122221212111122211111121222121212111221111111111111111111", "positions_angstrom": [[9.055, 4.236, 13.799], [10.06, 7.42, 6.44], [2.42, 7.739, 7.579], [3.605, 7.97, 9.846], [8.639, 2.317, 11.49], [0.758, 3.344, 9.693], [6.16, 3.836, 10.523], [6.4, 3.985, 6.987], [5.409, 10.272, 10.65], [1.074, 2.457, 11.075], [4.035, 2.884, 14.02], [7.18, 6.887, 6.134], [9.618, 8.591, 7.492], [3.229, 4.28, 14.405], [2.889, 2.609, 8.503], [0.796, 9.246, 9.946], [4.879, 4.206, 11.416], [7.511, 4.456, 9.837], [6.654, 5.325, 6.044], [3.044, 7.246, 13.078], [2.307, 5.9, 5.783], [6.117, 7.909, 5.403], [4.677, 6.948, 13.069], [0.992, 3.598, 6.977], [3.825, 4.532, 10.167], [8.722, 7.001, 5.574], [1.24, 6.65, 11.058], [6.251, 1.048, 8.551], [8.091, 9.01, 7.857], [5.256, 6.75, 14.535], [3.432, 8.661, 8.429], [1.906, 1.095, 10.653], [8.178, 2.953, 13.007], [0.709, 1.144, 8.424], [8.661, 3.471, 10.37], [4.889, 4.062, 7.556], [8.506, 6.616, 11.869], [2.571, 5.163, 8.257], [4.986, 8.916, 6.028], [0.929, 8.76, 12.534], [1.548, 0.1, 9.399], [10.158, 1.84, 11.648], [0.806, 8.001, 5.536], [0.138, 6.085, 7.201], [6.625, 2.439, 6.406], [5.327, 8.323, 12.451], [7.615, 1.158, 10.988], [7.716, 7.302, 13.061], [9.42, 5.37, 12.598], [7.742, 5.894, 10.567], [2.373, 8.785, 13.247], [2.778, 10.134, 8.422], [0.504, 8.101, 11.093], [1.266, 2.675, 8.312], [3.678, 4.028, 8.623], [6.469, 0.862, 6.926], [4.9, 5.656, 12.122], [4.916, 9.913, 12.151], [4.497, 3.008, 12.404], [7.447, 4.266, 8.186], [7.717, 10.283, 6.87], [4.834, 8.659, 7.635], [3.55, 8.438, 5.342], [6.765, 0.263, 9.894], [1.484, 5.181, 7.031], [7.299, 7.582, 7.62], [1.779, 3.478, 12.051], [7.731, 9.553, 9.356], [0.004, 3.758, 14.269], [5.354, 0.035, 6.001], [3.332, 9.878, 12.514], [2.321, 7.546, 5.964], [2.119, 8.989, 14.824], [1.18, 9.48, 17.195], [3.751, 4.388, 23.607], [6.196, 7.883, 23.655], [2.325, 7.918, 20.003], [6.516, 6.131, 21.843], [7.633, 0.883, 22.123], [1.229, 6.512, 18.091], [3.795, 6.128, 21.646], [2.624, 0.662, 19.987], [10.159, 8.446, 19.436], [9.05, 9.63, 21.646], [7.634, 4.382, 22.129], [9.004, 7.883, 23.604], [3.75, 0.884, 23.598], [2.384, 7.88, 22.124], [6.191, 0.878, 23.648], [3.097, 6.237, 18.966], [4.974, 9.526, 15.747], [3.248, 4.52, 17.5], [8.419, 9.584, 19.451], [10.342, 0.539, 19.393], [8.998, 0.885, 23.599], [7.877, 2.571, 17.874], [8.306, 6.535, 16.247], [10.298, 6.13, 23.232], [8.666, 10.286, 17.587], [2.385, 4.382, 22.129], [5.049, 9.629, 23.226], [6.515, 2.633, 21.84], [1.27, 9.631, 21.845], [9.744, 1.896, 18.015], [9.894, 7.862, 15.916], [6.195, 4.378, 23.658], [4.952, 7.053, 19.164], [9.043, 2.636, 21.646], [5.047, 6.129, 23.234], [2.381, 0.883, 22.127], [3.794, 2.639, 21.648], [6.679, 5.993, 19.179], [7.636, 7.88, 22.128], [6.772, 2.679, 19.439], [1.266, 6.13, 21.837], [7.593, 0.869, 20.066], [2.744, 1.986, 17.397], [10.487, 1.304, 16.234], [3.476, 2.995, 18.953], [9.002, 4.388, 23.604], [3.798, 9.628, 21.642], [1.264, 2.631, 21.837], [8.184, 0.078, 14.696], [6.303, 6.149, 17.143], [2.485, 4.5, 19.966], [8.617, 6.048, 18.108], [4.604, 10.198, 19.711], [3.545, 7.098, 16.919], [10.297, 9.63, 23.234], [1.33, 9.654, 19.206], [0.946, 7.879, 23.654], [0.94, 0.883, 23.656], [5.046, 2.631, 23.233], [5.027, 1.578, 19.241], [0.945, 4.379, 23.655], [7.67, 4.432, 20.054], [3.754, 7.882, 23.597], [1.504, 7.453, 16.341], [10.296, 2.632, 23.231], [5.334, 8.285, 17.258], [5.804, 0.248, 13.201], [9.603, 9.983, 15.964], [6.52, 9.63, 21.835], [9.044, 6.133, 21.646], [3.082, 0.156, 16.147], [0.251, 3.543, 17.918], [9.436, 7.74, 11.147], [2.731, 6.324, 9.949], [7.681, 7.672, 20.007], [3.114, 1.678, 14.53], [6.236, 9.426, 18.734], [5.321, 4.126, 19.031], [3.684, 9.546, 18.144], [1.384, 5.261, 13.143], [10.127, 6.308, 19.612], [7.262, 8.225, 16.236], [1.299, 5.862, 15.259], [1.467, 3.507, 16.154], [6.875, 1.636, 14.17], [5.464, 2.994, 14.838], [8.204, 4.935, 14.976], [6.716, 8.926, 14.273], [4.74, 5.083, 15.959]]}, "structure_after_r2SCAN": {"cell_angstrom": [10.5, 10.5, 29.0], "elements": "Si Si O O Si O O Si O Si Si Si O O O O Si Si O O O O Si O O O O O Si O Si O O O O O Si O Si O Si O O O O O O O O O Si O Si Si Si Si O Si O O O O O Si Si O O O O O O Si O O O O O O Hf O O O O O Hf O O Hf O Hf O O Hf O O O Hf Hf O Hf Hf O O Hf O O O O Hf Hf O Hf Hf Hf O O O O Hf O O O O O O O Hf O Hf Hf O O Hf O O O O Hf Hf Hf O Hf O O Tb O O Mg O O O O O Tb Tb O O Tb Mg O O Tb Tb", "tags": "1001111011100101110100101010010110101001110001111110100011100001001110101122122121122222211111211212222112122221212111122211111121222121212111221111111111111111111", "positions_angstrom": [[9.098, 4.209, 13.686], [10.06, 7.42, 6.44], [2.42, 7.739, 7.579], [3.622, 7.978, 9.839], [8.677, 2.286, 11.437], [0.771, 3.328, 9.698], [6.2, 3.786, 10.461], [6.4, 3.985, 6.987], [5.409, 10.265, 10.573], [1.108, 2.416, 11.066], [4.071, 2.867, 13.905], [7.18, 6.887, 6.134], [9.618, 8.591, 7.492], [3.322, 4.293, 14.26], [2.889, 2.609, 8.503], [0.774, 9.234, 9.876], [4.945, 4.192, 11.366], [7.55, 4.422, 9.817], [6.654, 5.325, 6.044], [3.121, 7.207, 12.896], [2.307, 5.9, 5.783], [6.117, 7.909, 5.403], [4.762, 6.94, 12.979], [0.992, 3.598, 6.977], [3.864, 4.545, 10.147], [8.722, 7.001, 5.574], [1.223, 6.613, 10.931], [6.251, 1.048, 8.551], [8.091, 9.01, 7.857], [5.318, 6.751, 14.443], [3.432, 8.661, 8.429], [1.927, 1.055, 10.633], [8.201, 2.944, 12.916], [0.709, 1.144, 8.424], [8.705, 3.428, 10.304], [4.889, 4.062, 7.556], [8.546, 6.58, 11.802], [2.571, 5.163, 8.257], [4.986, 8.916, 6.028], [0.964, 8.694, 12.434], [1.542, 0.089, 9.381], [10.188, 1.799, 11.614], [0.806, 8.001, 5.536], [0.138, 6.085, 7.201], [6.625, 2.439, 6.406], [5.393, 8.321, 12.349], [7.65, 1.132, 10.946], [7.783, 7.247, 13.017], [9.473, 5.334, 12.479], [7.76, 5.865, 10.517], [2.428, 8.726, 13.106], [2.778, 10.134, 8.422], [0.5, 8.064, 10.998], [1.266, 2.675, 8.312], [3.678, 4.028, 8.623], [6.469, 0.862, 6.926], [5.036, 5.642, 12.046], [4.944, 9.904, 12.078], [4.558, 2.97, 12.304], [7.447, 4.266, 8.186], [7.717, 10.283, 6.87], [4.834, 8.659, 7.635], [3.55, 8.438, 5.342], [6.78, 0.254, 9.876], [1.484, 5.181, 7.031], [7.299, 7.582, 7.62], [1.865, 3.41, 12.014], [7.745, 9.544, 9.348], [0.042, 3.725, 14.14], [5.354, 0.035, 6.001], [3.358, 9.846, 12.392], [2.321, 7.546, 5.964], [2.21, 8.925, 14.675], [1.312, 9.445, 17.013], [3.908, 4.353, 23.367], [6.353, 7.847, 23.415], [2.488, 7.889, 19.773], [6.673, 6.095, 21.603], [7.79, 0.847, 21.882], [1.373, 6.447, 17.915], [3.952, 6.092, 21.406], [2.785, 0.64, 19.763], [10.302, 8.39, 19.194], [9.207, 9.595, 21.406], [7.79, 4.346, 21.889], [9.161, 7.848, 23.363], [3.907, 0.848, 23.358], [2.541, 7.844, 21.884], [6.348, 0.843, 23.408], [3.241, 6.191, 18.779], [5.072, 9.508, 15.548], [3.336, 4.47, 17.311], [8.571, 9.538, 19.222], [10.495, 0.493, 19.193], [9.154, 0.849, 23.359], [8.001, 2.531, 17.604], [8.407, 6.553, 16.032], [10.455, 6.095, 22.992], [8.835, 10.274, 17.367], [2.541, 4.346, 21.889], [5.206, 9.593, 22.986], [6.672, 2.597, 21.6], [1.427, 9.596, 21.604], [9.867, 1.849, 17.835], [10.009, 7.869, 15.71], [6.352, 4.342, 23.418], [5.098, 7.013, 18.946], [9.2, 2.6, 21.406], [5.204, 6.094, 22.994], [2.538, 0.847, 21.887], [3.951, 2.603, 21.408], [6.826, 5.965, 18.959], [7.793, 7.845, 21.888], [6.922, 2.644, 19.185], [1.422, 6.095, 21.597], [7.769, 0.852, 19.814], [2.863, 1.937, 17.235], [10.67, 1.288, 16.061], [3.619, 2.94, 18.766], [9.159, 4.353, 23.364], [3.954, 9.593, 21.402], [1.421, 2.596, 21.597], [8.301, 0.113, 14.527], [6.439, 6.161, 16.935], [2.64, 4.454, 19.76], [8.748, 6.018, 17.852], [4.769, 10.173, 19.496], [3.652, 7.061, 16.741], [10.454, 9.595, 22.993], [1.469, 9.613, 19.021], [1.103, 7.843, 23.414], [1.097, 0.847, 23.416], [5.203, 2.596, 22.993], [5.188, 1.543, 19.003], [1.102, 4.343, 23.414], [7.823, 4.392, 19.808], [3.91, 7.846, 23.357], [1.615, 7.408, 16.198], [10.452, 2.596, 22.991], [5.442, 8.258, 17.061], [5.83, 0.268, 13.096], [9.766, 9.987, 15.751], [6.677, 9.594, 21.595], [9.2, 6.097, 21.406], [3.168, 0.118, 15.987], [0.353, 3.506, 17.775], [9.432, 7.724, 11.057], [2.794, 6.322, 9.962], [7.833, 7.627, 19.764], [3.102, 1.699, 14.391], [6.383, 9.398, 18.519], [5.472, 4.097, 18.745], [3.836, 9.513, 17.944], [1.43, 5.241, 13.038], [10.251, 6.214, 19.38], [7.375, 8.243, 16.084], [1.353, 5.828, 15.118], [1.582, 3.434, 15.994], [6.925, 1.625, 14.102], [5.497, 2.93, 14.736], [8.213, 4.905, 14.824], [6.827, 8.963, 14.136], [4.886, 5.008, 15.851]]}, "notes_on_the_results": {"known_limit": "Where our DFT code holds a lanthanide's 4f shell in the core, it uses pslibrary's PAW files with an added f projector. That projector was set by agreement with VASP, so a repeat in VASP isn't wholly independent. "}, "run_times": ["melt and quench of 2 cells with the learned potential PET-MAD, 64 runs (163 atoms): 2,876 to 5,284 s each on 4 vCPUs (AMD EPYC, Intel Xeon).", "r²SCAN relaxation in our DFT code, 128 runs (163 atoms): 132 to 1,214 s each on 16 vCPUs (AMD EPYC, Intel Xeon).", "HSE06 single point in our DFT code, 4 runs (163 atoms): 536 to 1,090 s each on 16 vCPUs (AMD EPYC, Intel Xeon)."]}